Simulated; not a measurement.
{"formula": "La2FeSn4", "space_group": "Amm2", "property": "magnetic ground state among collinear orders", "method": {"name": "r²SCAN", "program": "dft", "known_error": "On metals of V to Ni other than oxides and halides in our tests, it told rightly whether a magnet has a net moment or is an antiferromagnet in 82 of 96, made strong magnets' net moments 14% too large on average, and gave moments to 13 of 22 that have no magnetic order. Its competing phases and elements may have used any of our builds. Put on one zero, their energies agreed within 0.13 meV per atom in nine of ten, but about one magnetic run in fifty ended in another state."}, "notes": ["The moments are spins alone, and a site's is that within a sphere whose radius is about 0.4 of its atom's shortest bond.", "The values with spin–orbit coupling rest on a further run, with no atom moved and the spins started along c. All the others leave it out.", "r²SCAN puts the magnetic metals Cr, Fe and Co too low in energy beside many of their compounds, so one that has been made can seem unstable, most of all where that element is among its competing phases.", "Plain r²SCAN's moments in the antiferromagnetic metals that we tested were about right where the measured ones are large, but 1 to 2 μB too high where those are about 2 μB or less. Plain r²SCAN also gives moments, small or large, to many metals that have no magnetic order."], "caution": "Some of these results are doubtful; see the notes after them.", "values": {"magnetic_order": "antiferromagnetic", "kind_of_order_is_decided_in_this_method": true, "net_moment_μB_per_formula_unit": 0.0, "site_moments_μB": {"Fe": [2.65, -2.65]}, "with_spin_orbit": {"sizes_of_spin_moments_μB": {"Fe": 2.65}}, "without_it_on_the_same_k_points": {"sizes_of_spin_moments_μB": {"Fe": 2.65}}, "list_of_orders": [{"order": "the ground state's order (spins opposed in none of the Fe–Fe pairs at 4.62 Å, all at 4.69 Å and half at 9.06 Å)", "energy_meV_per_magnetic_atom": -13.2}, {"order": "spins opposed in none of the Fe–Fe pairs at 4.62 Å, none at 4.69 Å and all at 9.06 Å", "energy_meV_per_magnetic_atom": -8.6}, {"order": "spins opposed in none of the Fe–Fe pairs at 4.62 Å, half at 4.69 Å and 3/4 at 9.06 Å", "energy_meV_per_magnetic_atom": -5.7}, {"order": "spins opposed in all of the Fe–Fe pairs at 4.62 Å, none at 4.69 Å and none at 9.06 Å", "energy_meV_per_magnetic_atom": -3.9}, {"order": "parallel spins", "energy_meV_per_magnetic_atom": 0}]}, "structure": {"cell": {"a": 4.614, "b": 4.668, "c": 17.598}, "sites": [["La", "2a", 0, 0, 0], ["La", "2b", 0.5, 0, 0.2095], ["Fe", "2a", 0, 0, 0.7991], ["Sn", "2a", 0, 0, 0.3638], ["Sn", "2a", 0, 0, 0.6527], ["Sn", "2b", 0.5, 0, 0.5463], ["Sn", "2b", 0.5, 0, 0.8619]], "relaxed_in": "r²SCAN", "starting_structure": "a calculated one from the Materials Project"}, "ground_state": {"method": "r²SCAN", "program": "dft", "energy_above_hull_meV_per_atom": 47}, "notes_on_the_results": {"notes": ["By their coarse meshes of k-points, the list's energies can be several meV off.", "Spins are parallel out to 4.61 Å, and opposed in all of the Fe–Fe pairs at 4.67 Å and in all at 6.56 Å. The spins form alternating (011) layers, 4.5 Å apart.", "This is the lowest state found from nine collinear starts. The list's distances and energies, per Fe, are from rougher runs with fewer k-points, on the structure relaxed from parallel spins. With the two compared states relaxed and with the full k-points, this state lies 18.1 meV per Fe below parallel spins. The list leaves out further states, from +1.0 up."]}}